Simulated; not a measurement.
{"formula": "C18H14F4I2N2S2", "space_group": "P-1", "property": "Bader charges", "method": {"name": "r²SCAN+rVV10, with Bader's analysis of the density", "program": "our DFT code", "known_error": "In our tests on over 100 crystals, our DFT code's and VASP's mean charges of an element differed by 0.01 e in the median, and by about 0.3 e at most, in perchlorates, where our DFT code's match a calculation with all the electrons."}, "notes": ["Sites are numbered by element in the order of the structure's list, and are given only where an element's atoms differ by 0.05 e or more.", "A Bader charge is not an oxidation state: in a salt it's usually smaller, and in an alloy it also counts how the atoms share the space.", "Our own script averages the atoms' charges, and gives any maximum of the density on a bond between two like atoms of a non-metal or metalloid to those atoms.", "The values leave out spin–orbit coupling.", "The remaining notes are on the crystal's structure and ground state.", "In a crystal of molecules, the gap in r²SCAN+rVV10 was typically 35 to 45% narrower than by G₀W₀ in our tests."], "structure": {"cell": {"a": 6.742, "b": 7.607, "c": 10.502, "alpha": 80.87, "beta": 79.14, "gamma": 86.14}, "sites": [["C", "2i", 0.1032, 0.4766, 0.4597], ["C", "2i", 0.1931, 0.1653, 0.1777], ["C", "2i", 0.2345, 0.0859, 0.0549], ["C", "2i", 0.2869, 0.8802, 0.9229], ["C", "2i", 0.2927, 0.033, 0.8263], ["C", "2i", 0.3125, 0.7111, 0.885], ["C", "2i", 0.3229, 0.019, 0.6933], ["C", "2i", 0.3424, 0.6973, 0.7528], ["C", "2i", 0.3473, 0.8495, 0.6577], ["H", "2i", 0.0436, 0.1294, 0.2328], ["H", "2i", 0.198, 0.31, 0.1584], ["H", "2i", 0.3035, 0.1138, 0.2395], ["H", "2i", 0.3087, 0.594, 0.9592], ["H", "2i", 0.3244, 0.1366, 0.62], ["H", "2i", 0.3678, 0.8348, 0.555], ["H", "2i", 0.3622, 0.5669, 0.7223], ["N", "2i", 0.2545, 0.9158, 0.05], ["S", "2i", 0.255, 0.2205, 0.9029], ["I", "2i", 0.1815, 0.6695, 0.2818], ["F", "2i", 0.0981, 0.3121, 0.4283], ["F", "2i", 0.2465, 0.4712, 0.535]], "relaxed_in": "r²SCAN+rVV10", "starting_structure": "a measured one from the Crystallography Open Database"}, "values": {"mean_charges_e": {"C": 0.2, "H": 0.06, "N": -1.3, "S": 0.24, "I": 0.2, "F": -0.68}, "charges_of_unlike_sites_e": {"C1": 1.11, "C2": 0.0, "C3": 0.52, "C4": 0.46, "C5": -0.23, "C6": -0.02, "C7": -0.01, "C8": -0.02, "C9": -0.03}, "mean_basin_volumes_Å3": {"C": 9.8, "H": 6.9, "N": 13.8, "S": 25.6, "I": 44.2, "F": 15.7}}, "ground_state": {"method": "r²SCAN+rVV10", "program": "our DFT code", "energy_above_hull_meV_per_atom": 279, "magnetic_order": "none"}, "notes_on_the_results": {"notes": ["The basins leave out 4% of the cell, where the density is under 0.001 electrons per bohr³."]}, "run_times": {"this_property": ["Our DFT code, r²SCAN+rVV10 single point with Bader charges (42 atoms, 84 k-points): 30 s on 16 vCPUs (AMD EPYC)."]}}